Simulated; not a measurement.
{"formula": "FeBO3", "space_group": "Pnma", "property": "orbital make-up of the electronic states", "method": {"name": "r²SCAN+U (U = 2.5 eV on Fe), with Löwdin's projections of the states", "program": "our DFT code", "known_error": "In our tests on eleven compounds of Cr to Ni, VASP's U, which acts on other orbitals than our DFT code's, gave the d states 1 to 9 points more of the valence edge, in one made the lowest empty state another band's, and moved the d states' centre up by up to 0.4 eV and the anion's p down by up to 0.6 in the five where those were compared, while another choice of orbitals often changes a share by 10 to 60% of itself."}, "notes": ["Our DFT code projects the states on free atoms' orbitals, made orthogonal by Löwdin's method, and our own script averages over energy, so counts and shares are approximate.", "A shell's centre is the mean energy of the middle 80% of its filled states, over all its element's atoms, and its marks are the means around their 10% and 90% points. Its count includes its share of the bonds, so a formally empty shell has one too.", "What a shell has below the lowest energy that is counted, as in the 2s bands of N, O and F, is left out, so its count can be short.", "Energies are from the valence-band top, and states are counted down to −12 eV. A shell may have gaps between its marks, so its centre is a mean and needn't be a level. Weight in a distant band can pull a mark far out, and the centre too.", "The U lowers the filled states of the shell that it acts on and raises the empty ones, so these figures depend on its size.", "The shares of the highest filled and the lowest empty state are means over any states that are degenerate with them. Those within 0.3 eV can differ, since a flatter band nearby can outweigh that state.", "The rest of the states lies in shells that aren't named, such as most elements' outer s, or in no orbital, as between the atoms. Most metals' empty p shells aren't projected on, so their neighbours' counts and shares take in part of that weight.", "The remaining notes are on the crystal's structure and ground state.", "In our tests on oxides, the gap in r²SCAN with a U missed measured ones by 0.5 eV on average, and was about as often too wide as too narrow.", "r²SCAN+U can choose the wrong magnetic order, or give one to a crystal that really has none."], "structure": {"cell": {"a": 5.654, "b": 7.479, "c": 4.39}, "sites": [["Fe", "4a", 0, 0, 0], ["B", "4c", 0.1303, 0.25, 0.4954], ["O", "4c", 0.0373, 0.25, 0.2081], ["O", "8d", 0.1854, 0.0926, 0.6444]], "relaxed_in": "r²SCAN+U (U = 2.5 eV on Fe)", "starting_structure": "a calculated one from the Open Quantum Materials Database"}, "values": {"filled_shells": {"Fe 3d": {"electrons_per_atom": 5.6, "centre_eV": -5.88, "lower_mark_eV": -7.5, "upper_mark_eV": -2.0}, "B 2p": {"electrons_per_atom": 1.0, "centre_eV": -5.03, "lower_mark_eV": -7.1, "upper_mark_eV": -2.3}, "O 2p": {"electrons_per_atom": 5.0, "centre_eV": -3.27, "lower_mark_eV": -6.7, "upper_mark_eV": -0.6}}, "shares_within_0.3_eV_of_the_valence_band_top_percent": {"O 2p": 92, "Fe 3d": 6, "the rest": 1}, "shares_within_0.3_eV_of_the_conduction_band_bottom_percent": {"Fe 3d": 91, "O 2p": 7, "B 2p": 1, "the rest": 1}, "shares_of_the_highest_filled_state_percent": {"O 2p": 91, "Fe 3d": 8, "the rest": 1}, "shares_of_the_lowest_empty_state_percent": {"Fe 3d": 95, "O 2p": 4, "the rest": 1}}, "ground_state": {"method": "r²SCAN+U", "program": "our DFT code", "energy_above_hull_meV_per_atom": 38, "magnetic_order": "antiferromagnetic"}, "notes_on_the_results": {"notes": ["The remaining notes are on the crystal's structure and ground state.", "The crystal lies 38 meV per atom above another structure of this formula, a measured one (COD 1511131) in space group R-3c."]}, "run_times": {"this_property": ["Our DFT code, r²SCAN+U single point with density of states (20 atoms, 120 k-points, 1,040-point k-mesh for the density of states, spin-polarised): 70 s on 16 vCPUs (AMD EPYC)."]}}